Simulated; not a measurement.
{"formula": "La3Mo2O10", "space_group": "P1", "property": "surface energy and band edges", "of": {"face": "(1 0 1)", "terminations": ["half a plane of La, with LaO3 at 1.09 Å beneath it as cut", "half a plane of La, with LaO3 at 1.01 Å beneath it as cut"]}, "method": {"name": "r²SCAN+U (U = 2.7 eV on Mo) on a slab", "program": "dft"}, "notes": ["Those differ slightly, which adds to the error of any difference between the runs, and can by itself fail a check.", "The cut leaves half of one plane on each side, and a face that ends in a whole plane can have very different values.", "The cut breaks 17.7 La–O (2.34 to 2.78 Å) bonds per nm², for the two new faces together.", "The slab's two sides differ, so its energy and stress are their means, and any pair of numbers is in the order of the terminations.", "The slab is bare and stoichiometric. A learned potential (PET-OMat) chose its cut and starting positions, from which r²SCAN+U relaxed it, with its middle held.", "The remaining notes are on the crystal's structure and ground state.", "The gap in r²SCAN+U may be too narrow, but a U on Mo or W can also open a gap in a crystal that is really a metal.", "r²SCAN+U can choose the wrong magnetic order, or give one to a crystal that really has none.", "A U can give moments to a compound with one d electron that really has none, as it does the metal SrVO₃, and VO₂, whose ions really pair."], "caution": "Some of these results are doubtful; see the notes after them.", "structure": {"cell": {"a": 5.535, "b": 6.473, "c": 7.043, "alpha": 83.47, "beta": 67.57, "gamma": 67.51}, "sites": [["La", "1a", 0, 0, 0], ["La", "1a", 0.241, 0.4242, 0.2129], ["La", "1a", 0.6198, 0.2162, 0.5927], ["Mo", "1a", 0.439, 0.853, 0.3789], ["Mo", "1a", 0.8017, 0.568, 0.8275], ["O", "1a", 0.106, 0.378, 0.8888], ["O", "1a", 0.1173, 0.0573, 0.3198], ["O", "1a", 0.3616, 0.951, 0.6387], ["O", "1a", 0.3872, 0.5741, 0.4346], ["O", "1a", 0.4366, 0.7033, 0.011], ["O", "1a", 0.5784, 0.1289, 0.2955], ["O", "1a", 0.6661, 0.2959, 0.901], ["O", "1a", 0.8083, 0.7141, 0.1943], ["O", "1a", 0.8521, 0.4982, 0.5742], ["O", "1a", 0.8555, 0.8284, 0.7761]], "relaxed_in": "r²SCAN+U (U = 2.7 eV on Mo)", "starting_structure": "a calculated one from the Alexandria database", "slab": {"atoms": 150, "thickness_A": 23.8, "surface_cell": {"a": 7.11, "b": 12.95, "gamma": 79.3}}}, "values": {"mean_surface_energy_J_per_m2": null, "ionisation_energy_eV": null, "electron_affinity_eV": null}, "ground_state": {"method": "r²SCAN+U", "program": "dft", "energy_above_hull_meV_per_atom": 47, "magnetic_order": "ferromagnetic", "kind_of_order_is_decided_in_this_method": false}, "notes_on_the_results": {"notes": ["More than 3.5 Å below the face, neighbouring atoms move 0.5 Å against each other as the slab relaxes, so it may no longer be a piece of this crystal. So its figures are unreliable, and none is given as a value.", "In the slab's middle, the orbitals that have a U started from the crystal's own filling. Near its faces they went on from a thinner slab's, which had started from that too. The free atoms were slightly shaken. Some or all of the outer Mo ions ended in another filling than the crystal's. The outer ions' other fillings weren't searched, and one may lie lower.", "The remaining notes are on the crystal's structure and ground state.", "Learned potentials relaxed some other structures of this formula and put them higher, and DFT didn't calculate them, so one may still be lower.", "The magnetic order is undecided, since the lowest states are too close to rank with confidence.", "The gap depends on the order: in r²SCAN+U and on the same k-points, another state, with opposed spins and no net moment, has a gap that is 0.07 eV wider."], "on_the_method": {"known_error": "None applies, since it gives no value."}}, "run_times": {"this_property": ["The learned potential PET-OMat, first guess at the structure, which DFT may not use (15 atoms): 10 s on 4 vCPUs (AMD EPYC).", "The learned potential PET-OMat, screening and relaxations of candidate slabs, 5 runs (at most 96 atoms): from 2.6 min (1 face) to 11 min (17 faces) on 16 vCPUs (AMD EPYC), summing to 22 min.", "r²SCAN+U single point, 21 runs (spin-polarised): from 15 s (15 atoms, 64 k-points) to 9.9 min (150 atoms, 12 k-points, cell with vacuum) on 16 vCPUs (AMD EPYC), summing to 57 min.", "r²SCAN+U single point, 3 runs (spin-polarised, cell with vacuum): from 27 min (75 atoms, 72 k-points) to 2.7 h (150 atoms, 40 k-points) on 32 vCPUs, summing to 3.7 h.", "r²SCAN+U single point, 4 runs (spin-polarised, cell with vacuum): from 13 min (45 atoms, 80 k-points) to 69 min (90 atoms, 54 k-points) on 32 vCPUs, summing to 2.1 h.", "r²SCAN+U single point, 3 runs (spin-polarised, cell with vacuum): from 5.0 min (45 atoms, 12 k-points) to 42 min (75 atoms, 12 k-points) on 16 vCPUs (AMD EPYC), summing to 56 min.", "r²SCAN+U relaxation in a fixed cell (60 atoms, 6 k-points, spin-polarised, cell with vacuum, 9 steps): 20 min on 16 vCPUs (AMD EPYC).", "r²SCAN+U relaxation in a fixed cell, 4 runs (spin-polarised): from 40 s (15 atoms, 64 k-points, 9 steps) to 11 min (90 atoms, 6 k-points, cell with vacuum, 12 steps) on 16 vCPUs (AMD EPYC), summing to 19 min.", "r²SCAN+U relaxation in a fixed cell (150 atoms, 6 k-points, spin-polarised, cell with vacuum, 9 steps): 11 min on 32 vCPUs (AMD EPYC).", "r²SCAN+U single point with band energies, 2 runs (bands at 17 k-points, spin-polarised, cell with vacuum): 7.1 min (90 atoms, 15 k-points) and 18 min (150 atoms, 12 k-points) on 16 vCPUs (AMD EPYC).", "r²SCAN+U single point with band energies (15 atoms, 36 k-points, bands at 1 k-point, spin-polarised): 32 s on 4 vCPUs (AMD EPYC).", "HSE06 single point with band energies (15 atoms, 36 k-points, bands at 4 k-points, spin-polarised): 77 s on 16 vCPUs (AMD EPYC).", "PBEsol+U single point, 2 runs (15 atoms, 12 k-points, spin-polarised): 12 to 13 s each on 4 vCPUs (AMD EPYC).", "PBEsol+U search for the lowest filling of the orbitals (15 atoms, 12 k-points, spin-polarised, light settings): 62 s on 4 vCPUs (AMD EPYC).", "HSE06 single point with band energies (15 atoms, 36 k-points, bands at 4 k-points, spin-polarised): 5.5 min on 16 vCPUs (AMD EPYC).", "HSE06 single point, unfinished (60 atoms, 6 k-points, spin-polarised, cell with vacuum): 13 h on 16 vCPUs (AMD EPYC).", "Together these used 448 vCPU-hours.", "These runs were for 6 cuts of its faces together."]}}